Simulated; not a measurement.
{"layers_of": "Si", "formula": "Si", "series": "Only the coverage changes.", "face": "Mo(110)", "about": "Part of a network of reactions for the thermal atomic layer deposition of Mo on itself. The slab was cut from the crystal at rev-vdW-DF2's lattice (a = 3.149 Å), and is 6.7 Å thick, with its lowest 50% of atoms held. In rev-vdW-DF2's tests of this slab with Cl, CO and an adatom, a finer k-mesh than the energies' moved an energy of adsorption by up to 0.03 eV (1.5%), a wider cell (where the site was the same) by 0.02 eV (0.8%), and more held layers by 0.02 eV (0.9%), where the percentages are of those energies' mean size. ", "method": "Plane-wave PAW DFT in our DFT code. rev-vdW-DF2 made the structures and vibrations, from starts that learned potentials proposed, and r²SCAN+rVV10, optB88-vdW and RPBE are single points on those structures. optB88-vdW is close kin to rev-vdW-DF2, so their agreement shows little. RPBE has no dispersion, so it binds large fragments too weakly, to the slab and to each other. A star marks what is adsorbed. Energies are electronic, with no zero-point energy unless they say so. PET-MAD ran with D3 dispersion. The slab is Mo64, with its lowest 32 atoms held, in a cell of 1.12 nm² by 22.5 Å, with a dipole correction. Its k-mesh is 2×2 shifted for structures and 3×3 for energies, which are extrapolated from a Gaussian smearing of 0.2 eV. Each energy had a search for lower electronic states. rev-vdW-DF2's also tested for a magnet, and the other methods have spin only where it found one. Each layer is the lowest that was found with every copy whole and touching the slab, and with no atom of the slab over about 1.8 Å from its site. It has to repeat with the cell, so an order that doesn't fit is missed. Copies may not come within bonding distance, of about 1.25 single bonds, except by metal, Si or B atoms, or as bare P. Nothing here tests a layer against breaking up, or against a compound of the film.", "known_errors": ["Against 9 binding energies of H, O and small molecules on Ru, Rh and Ir, derived from measurements, the mean absolute error was 0.33 eV (29% of the mean size) in rev-vdW-DF2, 0.49 (43%) in r²SCAN+rVV10, 0.33 (29%) in optB88-vdW and 0.29 (25%) in RPBE. In rev-vdW-DF2, all of them were too strong. RPBE's error is mostly that of NH₃ and two alkanes, which it binds too weakly or not at all. In rev-vdW-DF2, 7 differences between them of over 0.2 eV (0.61 on average) were 25% off, and 100% had the right sign. So rev-vdW-DF2 missed our pass mark (0.2 eV and 25%, with differences under 50% off and 85% right in sign). Trends between faces are barely tested. No measured case had a halogen, a precursor or a large ligand, or was on Mo or a compound.", "Against the 7 densest layers seen in vacuum on Ru and Rh, the mean absolute error was 0.10 of a layer (17% of the mean size) in rev-vdW-DF2, 0.14 (23%) in r²SCAN+rVV10, 0.10 (17%) in optB88-vdW and 0.08 (14%) in RPBE. Ours end where one more molecule binds by under 30 kT, partly at assumed temperatures, and Cl's and Br's were 56% and 31% too dense in rev-vdW-DF2, though slow sticking may limit the measured ones. Against 2 measured falls of binding with coverage on Ru, the mean absolute error was 0.18 eV (41% of the mean size) in rev-vdW-DF2, 0.15 (34%) in r²SCAN+rVV10, 0.18 (40%) in optB88-vdW and 0.07 (16%) in RPBE. So rev-vdW-DF2 met our pass mark (20% in the layers, and 0.2 eV and 50% in the falls). No measured case was of a large ligand, or on Mo or a compound.", "For 42 random fragments and faces, a search twice as long from another seed differed by 0.010 eV a copy on average over 216 counts (4% of their mean change with coverage), and 0.24 at worst, where no atom of the slab had moved by over 0.8 Å. Where one had, it was 0.037 eV a copy on average over 69 counts (11% of their mean change with coverage), and 0.23 at worst.", "In 54 random cases with no spin in the narrower cells, VASP's r²SCAN+rVV10 gave the changes in a copy's mean energy with coverage within 0.011 eV of this program's on average (2.4% of their mean size), and 0.05 eV at worst."], "search": "At each count the learned potential PET-MAD began 64 to 96 relaxations, of ordered and random arrangements and of changes to the lowest. Another learned potential also ranked the lowest, with short anneals. DFT relaxed up to 4 of each count, and a lower one may exist.", "reaction": "SiH4(g) → Si* + 2 H2(g)", "how_to_read": "A further copy's energy is the mean for those added since the row before. Structures have z from the clean slab's highest atom. Only the last listed copy vibrates, with everything else still, and it needn't be a typical one.", "clean_face_in_rev-vdW-DF2": {"sides_Å": [[10.91, 0.0], [-3.64, 10.28]], "repeats_of_its_smallest_cell": 16, "work_function_eV": 4.84, "highest_atoms_Å": "Mo 0.00 0.00 -2.14; Mo -0.91 2.57 -2.14; Mo -1.82 5.14 -2.14; Mo -2.73 7.71 -2.14; Mo 2.73 0.00 -2.14; Mo 1.82 2.57 -2.14; Mo 0.91 5.14 -2.14; Mo 0.00 7.71 -2.14; Mo 5.45 0.00 -2.14; Mo 4.54 2.57 -2.14; Mo 3.64 5.14 -2.14; Mo 2.73 7.71 -2.14; Mo 8.18 0.00 -2.14; Mo 7.27 2.57 -2.14; Mo 6.36 5.14 -2.14; Mo 5.45 7.71 -2.14; Mo 0.91 1.28 0.00; Mo 0.00 3.86 0.00; Mo -0.91 6.43 0.00; Mo -1.82 9.00 0.00; Mo 3.64 1.29 0.00; Mo 2.73 3.86 0.00; Mo 1.82 6.43 0.00; Mo 0.91 9.00 0.00; Mo 6.36 1.29 0.00; Mo 5.45 3.86 0.00; Mo 4.54 6.43 0.00; Mo 3.64 9.00 0.00; Mo 9.09 1.29 0.00; Mo 8.18 3.86 0.00; Mo 7.27 6.43 0.00; Mo 6.36 9.00 0.00"}, "layers": [{"copies": 1, "per_nm²": 0.9, "each_further_copy_eV": {"rev-vdW-DF2": -1.16, "r²SCAN+rVV10": -1.19, "optB88-vdW": -1.05, "RPBE": -0.89, "range": "0.30 eV, 28% of their mean size (0.14 eV without RPBE)", "signs": "agree"}, "in_rev-vdW-DF2": {"copies_by_their_bonds": {"Si to 4 Mo": 1}, "bonds_to_the_slab_Å": {"Si–Mo": "2.43 to 2.79"}, "mean_bader_charge_e": -0.31, "work_function_eV": 4.89, "largest_move_of_a_slab_atom_Å": 0.09, "the_last_copy's_wavenumbers_cm-1": "138 259 319", "structure_Å": "Si 2.73 7.71 1.78"}}, {"copies": 3, "per_nm²": 2.7, "each_further_copy_eV": {"rev-vdW-DF2": -1.26, "r²SCAN+rVV10": -1.31, "optB88-vdW": -1.14, "RPBE": -0.97, "range": "0.34 eV, 29% of their mean size (0.17 eV without RPBE)", "signs": "agree"}, "mean_of_all_copies_eV": {"rev-vdW-DF2": -1.22, "r²SCAN+rVV10": -1.27, "optB88-vdW": -1.11, "RPBE": -0.94}, "in_rev-vdW-DF2": {"copies_by_their_bonds": {"Si to 4 Mo": 3}, "bonds_to_the_slab_Å": {"Si–Mo": "2.44 to 2.80"}, "to_the_nearest_other_copy_Å": "4.44", "mean_bader_charge_e": -0.3, "work_function_eV": 4.99, "largest_move_of_a_slab_atom_Å": 0.19, "the_last_copy's_wavenumbers_cm-1": "138 253 319", "structure_Å": "Si 9.09 5.14 1.81; Si 1.80 2.58 1.80; Si 5.47 7.70 1.80"}}, {"copies": 6, "per_nm²": 5.3, "each_further_copy_eV": {"rev-vdW-DF2": -1.09, "r²SCAN+rVV10": -1.12, "optB88-vdW": -0.94, "RPBE": -0.83, "range": "0.29 eV, 29% of their mean size (0.18 eV without RPBE)", "signs": "agree"}, "mean_of_all_copies_eV": {"rev-vdW-DF2": -1.16, "r²SCAN+rVV10": -1.19, "optB88-vdW": -1.03, "RPBE": -0.88}, "in_rev-vdW-DF2": {"copies_by_their_bonds": {"Si to 4 Mo": 6}, "bonds_to_the_slab_Å": {"Si–Mo": "2.48 to 2.98"}, "to_the_nearest_other_copy_Å": "2.56 to 2.57", "contacts_of_bonding_length_between_copies": {"Si–Si": 4}, "mean_bader_charge_e": -0.23, "work_function_eV": 5.05, "largest_move_of_a_slab_atom_Å": 0.21, "the_last_copy's_wavenumbers_cm-1": "147 244 286", "structure_Å": "Si 3.49 5.24 1.91; Si 7.41 2.47 1.91; Si 2.71 7.68 2.00; Si 9.98 2.54 2.00; Si 7.12 10.39 1.91; Si 0.15 7.61 1.91"}}, {"copies": 9, "per_nm²": 8.0, "each_further_copy_eV": {"rev-vdW-DF2": -0.89, "r²SCAN+rVV10": -0.86, "optB88-vdW": -0.71, "RPBE": -0.59, "range": "0.30 eV, 39% of their mean size (0.18 eV without RPBE)", "signs": "agree"}, "mean_of_all_copies_eV": {"rev-vdW-DF2": -1.07, "r²SCAN+rVV10": -1.08, "optB88-vdW": -0.92, "RPBE": -0.79}, "in_rev-vdW-DF2": {"copies_by_their_bonds": {"Si to 4 Mo": 6, "Si to 3 Mo": 3}, "bonds_to_the_slab_Å": {"Si–Mo": "2.45 to 2.95"}, "to_the_nearest_other_copy_Å": "2.40 to 2.42", "contacts_of_bonding_length_between_copies": {"Si–Si": 6}, "mean_bader_charge_e": -0.18, "work_function_eV": 5.05, "largest_move_of_a_slab_atom_Å": 0.16, "the_last_copy_is_bonded": "Si to 4 Mo", "the_last_copy's_wavenumbers_cm-1": "145 234 284", "structure_Å": "Si 5.49 0.05 1.97; Si 3.54 5.05 1.96; Si 9.59 2.86 2.11; Si 5.51 7.83 1.96; Si 5.89 5.48 2.24; Si 7.21 2.54 1.96; Si 3.10 -0.26 2.09; Si 9.10 5.21 1.96; Si -0.04 7.66 1.97"}}, {"copies": 12, "per_nm²": 10.7, "each_further_copy_eV": {"rev-vdW-DF2": -0.98, "r²SCAN+rVV10": -0.89, "optB88-vdW": -0.79, "RPBE": -0.69, "range": "0.29 eV, 35% of their mean size (0.19 eV without RPBE)", "signs": "agree"}, "mean_of_all_copies_eV": {"rev-vdW-DF2": -1.05, "r²SCAN+rVV10": -1.03, "optB88-vdW": -0.89, "RPBE": -0.76}, "in_rev-vdW-DF2": {"copies_by_their_bonds": {"Si to 4 Mo": 8, "Si to 3 Mo": 4}, "bonds_to_the_slab_Å": {"Si–Mo": "2.51 to 3.04"}, "to_the_nearest_other_copy_Å": "2.44 to 2.45", "contacts_of_bonding_length_between_copies": {"Si–Si": 12}, "mean_bader_charge_e": -0.15, "work_function_eV": 5.19, "largest_move_of_a_slab_atom_Å": 0.15, "the_last_copy_is_bonded": "Si to 4 Mo", "the_last_copy's_wavenumbers_cm-1": "152 216 288", "structure_Å": "Si 4.92 0.37 2.24; Si 2.65 7.91 2.01; Si -0.98 2.77 2.01; Si 6.74 10.66 2.25; Si 4.47 2.76 2.01; Si 8.56 5.52 2.25; Si 2.52 0.00 2.01; Si 3.11 5.52 2.25; Si -2.80 7.91 2.01; Si 0.70 5.15 2.01; Si 6.16 5.15 2.01; Si 4.33 10.29 2.01"}}, {"copies": 16, "per_nm²": 14.3, "each_further_copy_eV": {"rev-vdW-DF2": -0.65, "r²SCAN+rVV10": -0.68, "optB88-vdW": -0.44, "RPBE": -0.39, "range": "0.29 eV, 54% of their mean size (0.24 eV without RPBE)", "signs": "agree"}, "mean_of_all_copies_eV": {"rev-vdW-DF2": -0.95, "r²SCAN+rVV10": -0.95, "optB88-vdW": -0.78, "RPBE": -0.67}, "in_rev-vdW-DF2": {"copies_by_their_bonds": {"Si to 3 Mo": 9, "Si to 4 Mo": 5, "Si to 2 Mo": 2}, "bonds_to_the_slab_Å": {"Si–Mo": "2.52 to 3.19"}, "to_the_nearest_other_copy_Å": "2.33 to 2.56", "contacts_of_bonding_length_between_copies": {"Si–Si": 26}, "mean_bader_charge_e": -0.12, "work_function_eV": 4.97, "largest_move_of_a_slab_atom_Å": 0.21, "the_last_copy_is_bonded": "Si to 3 Mo", "the_last_copy's_wavenumbers_cm-1": "157 231 345", "structure_Å": "Si 3.81 5.15 2.07; Si 7.21 2.76 2.04; Si 6.38 7.63 2.14; Si -1.61 4.23 2.24; Si 4.62 2.78 2.30; Si -2.42 6.44 2.38; Si 4.03 7.61 2.38; Si 10.51 2.14 2.31; Si 7.69 0.33 2.26; Si 1.25 5.09 2.18; Si 1.62 10.39 2.11; Si 1.98 2.60 2.22; Si 7.19 10.04 2.10; Si -0.72 8.04 2.27; Si 2.37 0.09 2.28; Si 1.61 7.80 2.28"}}, {"copies": 19, "per_nm²": 16.9, "each_further_copy_eV": {"rev-vdW-DF2": -0.06, "r²SCAN+rVV10": 0.05, "optB88-vdW": 0.14, "RPBE": 0.19, "range": "0.25 eV, 227% of their mean size (0.20 eV without RPBE)", "signs": "differ"}, "mean_of_all_copies_eV": {"rev-vdW-DF2": -0.81, "r²SCAN+rVV10": -0.79, "optB88-vdW": -0.63, "RPBE": -0.53}, "in_rev-vdW-DF2": {"copies_by_their_bonds": {"Si to 3 Mo": 14, "no bond to the slab": 2, "Si to 4 Mo": 2, "Si to 1 Mo": 1}, "bonds_to_the_slab_Å": {"Si–Mo": "2.54 to 3.20"}, "to_the_nearest_other_copy_Å": "2.35 to 2.58", "contacts_of_bonding_length_between_copies": {"Si–Si": 34}, "mean_bader_charge_e": -0.11, "work_function_eV": 4.85, "largest_move_of_a_slab_atom_Å": 0.33, "the_last_copy_is_bonded": "Si to 3 Mo", "the_last_copy's_wavenumbers_cm-1": "186 216 286", "structure_Å": "Si 7.78 0.24 2.16; Si 2.27 8.07 2.19; Si 2.99 5.60 2.17; Si 10.36 0.38 2.17; Si 7.20 6.14 3.57; Si 5.32 0.18 2.10; Si -1.78 8.97 3.48; Si 5.49 5.39 2.14; Si 7.12 2.68 2.05; Si -0.17 7.83 2.11; Si 8.88 5.21 2.10; Si 4.03 3.31 2.14; Si 2.02 0.70 2.26; Si 9.64 2.87 2.16; Si 0.42 5.45 2.19; Si 3.89 1.44 3.57; Si 1.26 3.07 2.15; Si 7.29 8.14 2.26; Si 4.80 8.07 2.15"}}], "denser_layers": "With 20 copies DFT's relaxations left no such layer: a copy rose out of contact with the slab (1 start). So the last row is where the search ended, and a real layer may saturate before or after it.", "whether_the_methods_agree_on_further_copies": {"margin_eV": 0.05, "on_each_member's_sign": {"agree": 6, "disagree": 1}, "on_each_pair's_order": {"agree": 20, "disagree": 0, "too_close_to_tell": 1}}, "run_times": ["a search for a fragment's layers with the learned potential PET-MAD (89 atoms): 1,412 s on 16 vCPUs (AMD EPYC).", "anneals by molecular dynamics, and relaxations with a learned potential, and not DFT, 8 runs (65 to 84 atoms): 89 to 113 s each on one shared H100.", "relaxations with a learned potential, and not DFT, 8 runs (65 to 84 atoms): 1 to 2 s each on one shared H100.", "rev-vdW-DF2 relaxation of a slab in our DFT code, 28 runs (64 to 84 atoms): 29 to 90 s each on 16 vCPUs (AMD EPYC).", "rev-vdW-DF2 single point on a slab in our DFT code, with a search for lower electronic states, 9 runs (64 to 83 atoms): 19 to 254 s each on 16 vCPUs (AMD EPYC).", "r²SCAN+rVV10 single point on a slab in our DFT code, with a search for lower electronic states, 8 runs (64 to 83 atoms): 96 to 125 s each on 16 vCPUs (AMD EPYC).", "optB88-vdW single point on a slab in our DFT code, with a search for lower electronic states, 8 runs (64 to 83 atoms): 31 to 59 s each on 16 vCPUs (AMD EPYC).", "RPBE single point on a slab in our DFT code, with a search for lower electronic states, 8 runs (64 to 83 atoms): 25 to 50 s each on 16 vCPUs (AMD EPYC, Intel Xeon).", "rev-vdW-DF2 force constants of an adsorbate by finite differences in our DFT code, 7 runs (65 to 83 atoms): 56 to 76 s each on 16 vCPUs (AMD EPYC)."]}